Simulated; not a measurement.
{"formula": "ZnMn3F8", "space_group": "C222", "property": "electric field gradients and quadrupole couplings", "method": {"name": "r²SCAN+U (U = 1.7 eV on Mn)", "program": "dft", "known_error": "In our tests on 74 crystals, none a known magnet or with a U, 83 quadrupole couplings lay typically 10% from the measured ones, but small ones can be far off, and in four salts with nearly degenerate d orbitals Fe's Mössbauer splittings were mostly 1.6 to 3 times too large."}, "notes": ["The gradients are for atoms at rest. Vzz is the tensor's principal value of largest size. A coupling is the size of eQVzz/h, for the isotope's tabulated quadrupole moment Q (Stone, IAEA, INDC(NDS)-0833, 2021). A site's number counts its element's sites in the structure's order.", "The gradients are those of the magnetic state, whose order, uneven filling of the orbitals or slight distortion can give a site a gradient or an asymmetry that the structure's symmetry forbids. Where it makes a site's atoms differ, the largest is given. An NQR line leaves out the hyperfine field of that order, which would split it.", "The remaining notes are on the crystal's structure and ground state.", "In our tests on five chlorides and bromides, the gap in r²SCAN with a U was up to 1.5 eV too narrow. We have tested no fluoride, whose gap may be several eV too narrow.", "r²SCAN+U can choose the wrong magnetic order, or give one to a crystal that really has none."], "caution": "The crystal's structure or ground state is in some doubt; see the notes after the results.", "values": {"sites": {"Zn": {"Vzz_1e21_V_per_m2": -1.48, "asymmetry": 0.71, "isotope": "67Zn", "quadrupole_coupling_size_MHz": 4.37, "highest_NQR_line_MHz": 1.21}, "Mn1": {"Vzz_1e21_V_per_m2": 2.49, "asymmetry": 0.74, "Vzz_axis": "along a", "isotope": "55Mn", "quadrupole_coupling_size_MHz": 19.9, "highest_NQR_line_MHz": 5.5}, "Mn2": {"Vzz_1e21_V_per_m2": 3.84, "asymmetry": 0.35, "Vzz_axis": "at 66° to its shortest bond (to F)", "isotope": "55Mn", "quadrupole_coupling_size_MHz": 30.6, "highest_NQR_line_MHz": 8.98}, "F1": {"Vzz_1e21_V_per_m2": -6.4, "asymmetry": 0.27}, "F2": {"Vzz_1e21_V_per_m2": -5.95, "asymmetry": 0.69}, "F3": {"Vzz_1e21_V_per_m2": -3.82, "asymmetry": 0.66}}}, "structure": {"cell": {"a": 5.61, "b": 9.978, "c": 6.242}, "sites": [["Zn", "2a", 0, 0, 0], ["Mn", "2d", 0, 0, 0.5], ["Mn", "4k", 0.25, 0.25, 0.2466], ["F", "4g", 0, 0.2066, 0], ["F", "4h", 0, 0.2136, 0.5], ["F", "8l", 0.2346, 0.0348, 0.2411]], "relaxed_in": "r²SCAN+U (U = 1.7 eV on Mn)", "starting_structure": "a calculated one from the Alexandria database"}, "ground_state": {"method": "r²SCAN+U", "program": "dft", "energy_above_hull_meV_per_atom": 82, "magnetic_order": "ferrimagnetic", "kind_of_order_is_decided_in_this_method": false}, "notes_on_the_results": {"notes": ["By Löwdin's projections, Mn1's d orbitals hold 5.20 electrons, and dxy + dx²−y² − (dxz + dyz)/2 − dz² is +0.02, with z along the axis of Vzz; Mn2's d orbitals hold 5.18 electrons, and dxy + dx²−y² − (dxz + dyz)/2 − dz² is +0.03, with z along the axis of Vzz. These counts move charge from anions to cations, so they compare only between sites with like neighbours, and to about 0.03 electron. A positive imbalance makes Vzz more positive, but uneven p orbitals, which aren't counted, often outweigh it.", "The remaining notes are on the crystal's structure and ground state.", "The magnetic order is undecided, since the lowest states are too close to rank with confidence.", "The gap depends on the order: in r²SCAN+U and on the same k-points, another state, with opposed spins and no net moment, has a gap that is 0.13 eV wider."]}, "run_times": {"this_property": ["r²SCAN+U single point with electric field gradients (12 atoms, 240 k-points, spin-polarised): 35 s on 16 vCPUs (AMD EPYC).", "r²SCAN+U single point (12 atoms, 240 k-points, spin-polarised): 41 s on 16 vCPUs (AMD EPYC).", "Together these used 20 vCPU-minutes."]}}